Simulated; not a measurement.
{"formula": "C5H9LuN2O8", "space_group": "C222_1", "property": "electric field gradients and quadrupole couplings", "method": {"name": "r²SCAN+rVV10", "program": "dft", "known_error": "In our tests on 74 crystals, 83 quadrupole couplings of various elements lay typically 10% from the measured ones, and within 25% four times in five, though small ones can be far off."}, "notes": ["The gradients are for atoms at rest. Vzz is the tensor's principal value of largest size. A coupling is the size of eQVzz/h, for the isotope's tabulated quadrupole moment Q (Stone, IAEA, INDC(NDS)-0833, 2021). A site's number counts its element's sites in the structure's order.", "Spin–orbit coupling is left out, which can move the gradients at and beside Lu. In our tests it moved some heavy elements' by next to nothing, and Bi's in Bi₂Se₃ by over half.", "Our tests had no ²H, and no ¹⁴N in a molecule. Where water or a CH₃, NH₃ or NH₄ group turns, a measured coupling is an average, and can be far smaller.", "The remaining notes are on the crystal's structure and ground state.", "The gap in r²SCAN+rVV10 is typically 20 to 30% too narrow, by our tests."], "caution": "Some of these results are doubtful; see the notes after them.", "structure": {"cell": {"a": 6.561, "b": 18.155, "c": 8.287}, "sites": [["N", "8c", 0.1417, 0.0603, 0.1662], ["H", "4a", 0.747, 0, 0], ["H", "4b", 0, 0.1537, 0.25], ["H", "4b", 0, 0.8111, 0.25], ["H", "8c", 0.1605, 0.0046, 0.1724], ["H", "8c", 0.2093, 0.2088, 0.4417], ["H", "8c", 0.2396, 0.0915, 0.0994], ["Lu", "4b", 0, 0.3567, 0.25], ["C", "4a", 0.5788, 0, 0], ["C", "4b", 0, 0.0937, 0.25], ["C", "4b", 0, 0.8717, 0.25], ["C", "8c", 0.2343, 0.2554, 0.5251], ["O", "8c", 0.013, 0.4491, 0.4284], ["O", "8c", 0.1669, 0.096, 0.7275], ["O", "8c", 0.173, 0.3178, 0.4816], ["O", "8c", 0.177, 0.257, 0.1565]], "relaxed_in": "r²SCAN+rVV10", "starting_structure": "a measured one from the Crystallography Open Database"}, "values": {"sites": {"N": {"Vzz_1e21_V_per_m2": -4.96, "asymmetry": 0.5, "Vzz_axis": "at 89° to the line to its nearest atom, an H", "isotope": "14N", "quadrupole_coupling_size_MHz": 2.45, "highest_NQR_line_MHz": 2.14}, "H1": {"Vzz_1e21_V_per_m2": 2.53, "asymmetry": 0.01, "isotope": "2H", "quadrupole_coupling_size_MHz": 0.175, "highest_NQR_line_MHz": 0.132}, "H2": {"Vzz_1e21_V_per_m2": 2.5, "asymmetry": 0.03, "isotope": "2H", "quadrupole_coupling_size_MHz": 0.173, "highest_NQR_line_MHz": 0.131}, "H3": {"Vzz_1e21_V_per_m2": 2.54, "asymmetry": 0.02, "isotope": "2H", "quadrupole_coupling_size_MHz": 0.175, "highest_NQR_line_MHz": 0.132}, "H4": {"Vzz_1e21_V_per_m2": 3.11, "asymmetry": 0.14, "isotope": "2H", "quadrupole_coupling_size_MHz": 0.215, "highest_NQR_line_MHz": 0.169}, "H5": {"Vzz_1e21_V_per_m2": 2.53, "asymmetry": 0.04, "isotope": "2H", "quadrupole_coupling_size_MHz": 0.175, "highest_NQR_line_MHz": 0.133}, "H6": {"Vzz_1e21_V_per_m2": 3.12, "asymmetry": 0.14, "isotope": "2H", "quadrupole_coupling_size_MHz": 0.215, "highest_NQR_line_MHz": 0.169}, "Lu": {"Vzz_1e21_V_per_m2": 8.74, "asymmetry": 0.93, "isotope": "175Lu", "quadrupole_coupling_size_MHz": 738, "highest_NQR_line_MHz": 144}, "C1": {"Vzz_1e21_V_per_m2": 4.24, "asymmetry": 0.47}, "C2": {"Vzz_1e21_V_per_m2": 4.32, "asymmetry": 0.61}, "C3": {"Vzz_1e21_V_per_m2": 4.3, "asymmetry": 0.45}, "C4": {"Vzz_1e21_V_per_m2": 4.13, "asymmetry": 0.42}, "O1": {"Vzz_1e21_V_per_m2": -13.2, "asymmetry": 0.51, "isotope": "17O", "quadrupole_coupling_size_MHz": 8.19, "highest_NQR_line_MHz": 2.35}, "O2": {"Vzz_1e21_V_per_m2": -11.8, "asymmetry": 0.57, "isotope": "17O", "quadrupole_coupling_size_MHz": 7.29, "highest_NQR_line_MHz": 2.07}, "O3": {"Vzz_1e21_V_per_m2": -12.0, "asymmetry": 0.56, "isotope": "17O", "quadrupole_coupling_size_MHz": 7.41, "highest_NQR_line_MHz": 2.11}, "O4": {"Vzz_1e21_V_per_m2": -12.1, "asymmetry": 0.61, "isotope": "17O", "quadrupole_coupling_size_MHz": 7.51, "highest_NQR_line_MHz": 2.12}}}, "ground_state": {"method": "r²SCAN+rVV10", "program": "dft", "energy_above_hull_meV_per_atom": 121, "magnetic_order": "none"}, "notes_on_the_results": {"notes": ["By Löwdin's projections, N's p orbital along the axis of Vzz holds 1.57 electrons, and the two across it 1.30 each on average. These counts move charge from anions to cations, so they compare only between sites with like neighbours, and to about 0.03 electron. In our tests such counts followed large changes of a gradient, but not always those of about 10%.", "Where the asymmetry is near 1, Vzz's sign and axis say little."]}, "run_times": {"this_property": ["r²SCAN+rVV10 single point with electric field gradients (50 atoms, 72 k-points): 17 s on 16 vCPUs (AMD EPYC).", "r²SCAN+rVV10 single point (50 atoms, 72 k-points): 35 s on 16 vCPUs (AMD EPYC).", "Together these used 14 vCPU-minutes."]}}